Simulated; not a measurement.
{"material": "amorphous Mg₀.₇Si₀.₃O₁.₃ on 4H-SiC", "family": "amorphous insulators on GaN and silicon carbide", "design": {"channel": "4H-SiC", "host": "Mg", "guest": "Si", "share": 0.3, "nitrogen": 0}, "what": "one periodic stack of amorphous Mg₀.₇Si₀.₃O₁.₃ and 4H-SiC(0001), with two interfaces", "formula": "Mg35C120H24O77Si135", "method": "Quenched from the melt with the learned potential PET-MAD, and partly relaxed in r²SCAN with the channel's inner planes held. The barriers use this stack's line-up, HSE06 edges for the channel, and dielectric-dependent PBE0 edges for the vibrating glass. The channel is two mirrored halves, whose backs are capped with hydrogen and face each other across a gap.", "check_against_measurements": {"summary": "Barriers for holes were compared with 18 photoemission values from three groups, mostly of simple oxides on GaN. A change of insulator within one group's values was 0.63 eV off, against 1.03 eV for predicting no change, but among the metal oxides alone it was hardly better than predicting no change. Barriers for electrons failed the same check (1.6 eV off, no better than no change), and oxynitrides, the interface's own dipole and the other properties are unchecked.", "properties": {"barrier for holes": {"bar": "missed, with an error in a change of 0.63 eV, where 0.5 was allowed and predicting no change gives 1.03", "least_change_taken_as_resolved": "0.65 eV"}}, "failed": {"barrier for electrons": "an error in a change of 1.63 eV, against a bar of 0.50 and 1.60 for predicting no change"}}, "known_limit": "Against 12 measured cases on GaN and SiC, ten of this method's conduction edges were within about 0.8 eV, as often high as low. MgO's was about 3 eV too low, and that of an oxide of Al and Ti 1.5 eV too high. So a change in the barrier for electrons between insulators was no better than predicting none.", "caveats": ["By our own rule, a cell is partly crystallised if its cations' strongest Bragg peak is over half a perfect crystal's. Glassy ones have 0.15 to 0.4 of it, and some lie between.", "The hybrid's gaps of these glasses can miss those of real films by about 2 eV either way. Silica's is 9.9 eV against a measured 8.9 (Afanas'ev and Stesmans, 2000), and MgO's barriers on GaN are 2.3 eV for holes and 0.1 for electrons, against a measured 1.2 and 2.8 (Supardan and colleagues, 2019)."], "why_null": "On GaN, this method put the conduction edge about 3 eV too low for MgO, and 1.5 eV too high for an oxide of Al and Ti, so it gives no barrier for electrons for insulators like those.", "quench_ps": 14.1, "partly_crystallised": false, "strongest_bragg_peak_of_the_cations": 0.21, "barriers_ev": {"electrons": null, "holes": 2.392}, "r2scan_gap_at_one_k_point_ev": 0.995, "largest_force_left_ev_angstrom": 0.129, "structure_from_learned_potential": {"lattice_angstrom": [[9.228, 5.328, 0.0], [-9.228, 5.328, 0.0], [0.0, 0.0, 45.381]], "sites_fractional": [["Si", 0.0033, 0.501, 0.6031], ["Si", 0.1696, 0.8408, 0.6067], ["Si", 0.0059, 0.0062, 0.6056], ["Si", 0.1701, 0.3374, 0.6014], ["Si", 0.3411, 0.6713, 0.6055], ["Si", 0.3404, 0.1721, 0.6047], ["Si", 0.5008, 0.5004, 0.6048], ["Si", 0.674, 0.8387, 0.604], ["Si", 0.5067, 0.0061, 0.6062], ["Si", 0.6698, 0.3375, 0.6037], ["Si", 0.8378, 0.6737, 0.6045], ["Si", 0.8365, 0.1689, 0.6017], ["C", 0.171, 0.6716, 0.5927], ["C", 0.3375, 0.0023, 0.5918], ["C", 0.1722, 0.1709, 0.5903], ["C", 0.3366, 0.5044, 0.5899], ["C", 0.5049, 0.8389, 0.591], ["C", 0.5042, 0.3374, 0.5897], ["C", 0.6685, 0.6682, 0.5905], ["C", 0.8385, 0.0039, 0.5896], ["C", 0.6692, 0.1696, 0.5902], ["C", 0.8384, 0.505, 0.5906], ["C", 0.0052, 0.8385, 0.5908], ["C", 0.0028, 0.3364, 0.5886], ["Si", 0.1675, 0.6681, 0.5492], ["Si", 0.3338, 1.0, 0.5493], ["Si", 0.1676, 0.167, 0.5486], ["Si", 0.3343, 0.5011, 0.5483], ["Si", 0.5008, 0.8345, 0.549], ["Si", 0.5005, 0.3342, 0.5485], ["Si", 0.6667, 0.6666, 0.5488], ["Si", 0.8341, 0.0002, 0.5483], ["Si", 0.6662, 0.1664, 0.5484], ["Si", 0.834, 0.501, 0.5486], ["Si", 0.0013, 0.8344, 0.549], ["Si", 0.0003, 0.3338, 0.5474], ["C", 0.1667, 0.5, 0.5346], ["C", 0.3333, 0.8333, 0.5346], ["C", 0.1667, 1.0, 0.5346], ["C", 0.3333, 0.3333, 0.5346], ["C", 0.5, 0.6667, 0.5346], ["C", 0.5, 0.1667, 0.5346], ["C", 0.6667, 0.5, 0.5346], ["C", 0.8333, 0.8333, 0.5346], ["C", 0.6667, 1.0, 0.5346], ["C", 0.8333, 0.3333, 0.5346], ["C", 0.0, 0.6667, 0.5346], ["C", 0.0, 0.1667, 0.5346], ["Si", 0.1667, 0.5, 0.4929], ["Si", 0.3333, 0.8333, 0.4929], ["Si", 0.1667, 1.0, 0.4929], ["Si", 0.3333, 0.3333, 0.4929], ["Si", 0.5, 0.6667, 0.4929], ["Si", 0.5, 0.1667, 0.4929], ["Si", 0.6667, 0.5, 0.4929], ["Si", 0.8333, 0.8333, 0.4929], ["Si", 0.6667, 1.0, 0.4929], ["Si", 0.8333, 0.3333, 0.4929], ["Si", 0.0, 0.6667, 0.4929], ["Si", 0.0, 0.1667, 0.4929], ["C", 0.1667, 0.6667, 0.479], ["C", 0.3333, 0.0, 0.479], ["C", 0.1667, 0.1667, 0.479], ["C", 0.3333, 0.5, 0.479], ["C", 0.5, 0.8333, 0.479], ["C", 0.5, 0.3333, 0.479], ["C", 0.6667, 0.6667, 0.479], ["C", 0.8333, 0.0, 0.479], ["C", 0.6667, 0.1667, 0.479], ["C", 0.8333, 0.5, 0.479], ["C", 0.0, 0.8333, 0.479], ["C", 0.0, 0.3333, 0.479], ["Si", 0.1667, 0.6667, 0.4374], ["Si", 0.3333, 0.0, 0.4374], ["Si", 0.1667, 0.1667, 0.4374], ["Si", 0.3333, 0.5, 0.4374], ["Si", 0.5, 0.8333, 0.4374], ["Si", 0.5, 0.3333, 0.4374], ["Si", 0.6667, 0.6667, 0.4374], ["Si", 0.8333, 0.0, 0.4374], ["Si", 0.6667, 0.1667, 0.4374], ["Si", 0.8333, 0.5, 0.4374], ["Si", 0.0, 0.8333, 0.4374], ["Si", 0.0, 0.3333, 0.4374], ["C", 1.0, 0.5, 0.4237], ["C", 0.1667, 0.8333, 0.4237], ["C", 0.0, 0.0, 0.4237], ["C", 0.1667, 0.3333, 0.4237], ["C", 0.3333, 0.6667, 0.4237], ["C", 0.3333, 0.1667, 0.4237], ["C", 0.5, 0.5, 0.4237], ["C", 0.6667, 0.8333, 0.4237], ["C", 0.5, 1.0, 0.4237], ["C", 0.6667, 0.3333, 0.4237], ["C", 0.8333, 0.6667, 0.4237], ["C", 0.8333, 0.1667, 0.4237], ["Si", 1.0, 0.5, 0.3819], ["Si", 0.1667, 0.8333, 0.3819], ["Si", 0.0, 0.0, 0.3819], ["Si", 0.1667, 0.3333, 0.3819], ["Si", 0.3333, 0.6667, 0.3819], ["Si", 0.3333, 0.1667, 0.3819], ["Si", 0.5, 0.5, 0.3819], ["Si", 0.6667, 0.8333, 0.3819], ["Si", 0.5, 1.0, 0.3819], ["Si", 0.6667, 0.3333, 0.3819], ["Si", 0.8333, 0.6667, 0.3819], ["Si", 0.8333, 0.1667, 0.3819], ["C", 0.1667, 0.6667, 0.368], ["C", 0.3333, 0.0, 0.368], ["C", 0.1667, 0.1667, 0.368], ["C", 0.3333, 0.5, 0.368], ["C", 0.5, 0.8333, 0.368], ["C", 0.5, 0.3333, 0.368], ["C", 0.6667, 0.6667, 0.368], ["C", 0.8333, 0.0, 0.368], ["C", 0.6667, 0.1667, 0.368], ["C", 0.8333, 0.5, 0.368], ["C", 0.0, 0.8333, 0.368], ["C", 0.0, 0.3333, 0.368], ["H", 0.1667, 0.6667, 0.3445], ["H", 0.3333, 0.0, 0.3445], ["H", 0.1667, 0.1667, 0.3445], ["H", 0.3333, 0.5, 0.3445], ["H", 0.5, 0.8333, 0.3445], ["H", 0.5, 0.3333, 0.3445], ["H", 0.6667, 0.6667, 0.3445], ["H", 0.8333, 0.0, 0.3445], ["H", 0.6667, 0.1667, 0.3445], ["H", 0.8333, 0.5, 0.3445], ["H", 0.0, 0.8333, 0.3445], ["H", 0.0, 0.3333, 0.3445], ["Si", 0.998, 0.5031, 0.9999], ["Si", 0.1598, 0.8308, 0.0016], ["Si", 0.9974, 0.9987, 0.9999], ["Si", 0.1648, 0.3343, 0.008], ["Si", 0.3288, 0.6687, 0.0001], ["Si", 0.3345, 0.1653, 0.9995], ["Si", 0.4956, 0.4983, 0.9992], ["Si", 0.6633, 0.8344, 0.9979], ["Si", 0.4907, 0.9986, 0.9988], ["Si", 0.6669, 0.3354, 0.9995], ["Si", 0.8304, 0.6683, 1.0], ["Si", 0.8275, 0.1609, 0.999], ["C", 0.1637, 0.6657, 0.0149], ["C", 0.3288, 0.9994, 0.0143], ["C", 0.1675, 0.1673, 0.0131], ["C", 0.3319, 0.5022, 0.0142], ["C", 0.4976, 0.8352, 0.0127], ["C", 0.4984, 0.3331, 0.0133], ["C", 0.6612, 0.6666, 0.0127], ["C", 0.8307, 0.9983, 0.0135], ["C", 0.6624, 0.165, 0.0125], ["C", 0.8312, 0.5005, 0.0141], ["C", 0.9958, 0.8341, 0.0149], ["C", 0.9955, 0.3318, 0.013], ["Si", 0.1661, 0.6668, 0.0559], ["Si", 0.3332, 0.0002, 0.0557], ["Si", 0.1671, 0.166, 0.0561], ["Si", 0.3339, 0.5012, 0.0564], ["Si", 0.5, 0.8344, 0.0549], ["Si", 0.5003, 0.3334, 0.0552], ["Si", 0.666, 0.667, 0.0549], ["Si", 0.8319, 0.9986, 0.0552], ["Si", 0.6655, 0.1658, 0.0549], ["Si", 0.833, 0.5005, 0.0554], ["Si", 0.9987, 0.833, 0.0558], ["Si", 0.9985, 0.3331, 0.056], ["C", 0.1667, 0.5, 0.0692], ["C", 0.3333, 0.8333, 0.0692], ["C", 0.1667, 1.0, 0.0692], ["C", 0.3333, 0.3333, 0.0692], ["C", 0.5, 0.6667, 0.0692], ["C", 0.5, 0.1667, 0.0692], ["C", 0.6667, 0.5, 0.0692], ["C", 0.8333, 0.8333, 0.0692], ["C", 0.6667, 1.0, 0.0692], ["C", 0.8333, 0.3333, 0.0692], ["C", 0.0, 0.6667, 0.0692], ["C", 0.0, 0.1667, 0.0692], ["Si", 0.1667, 0.5, 0.111], ["Si", 0.3333, 0.8333, 0.111], ["Si", 0.1667, 1.0, 0.111], ["Si", 0.3333, 0.3333, 0.111], ["Si", 0.5, 0.6667, 0.111], ["Si", 0.5, 0.1667, 0.111], ["Si", 0.6667, 0.5, 0.111], ["Si", 0.8333, 0.8333, 0.111], ["Si", 0.6667, 1.0, 0.111], ["Si", 0.8333, 0.3333, 0.111], ["Si", 0.0, 0.6667, 0.111], ["Si", 0.0, 0.1667, 0.111], ["C", 0.1667, 0.6667, 0.1249], ["C", 0.3333, 0.0, 0.1249], ["C", 0.1667, 0.1667, 0.1249], ["C", 0.3333, 0.5, 0.1249], ["C", 0.5, 0.8333, 0.1249], ["C", 0.5, 0.3333, 0.1249], ["C", 0.6667, 0.6667, 0.1249], ["C", 0.8333, 0.0, 0.1249], ["C", 0.6667, 0.1667, 0.1249], ["C", 0.8333, 0.5, 0.1249], ["C", 0.0, 0.8333, 0.1249], ["C", 0.0, 0.3333, 0.1249], ["Si", 0.1667, 0.6667, 0.1665], ["Si", 0.3333, 0.0, 0.1665], ["Si", 0.1667, 0.1667, 0.1665], ["Si", 0.3333, 0.5, 0.1665], ["Si", 0.5, 0.8333, 0.1665], ["Si", 0.5, 0.3333, 0.1665], ["Si", 0.6667, 0.6667, 0.1665], ["Si", 0.8333, 0.0, 0.1665], ["Si", 0.6667, 0.1667, 0.1665], ["Si", 0.8333, 0.5, 0.1665], ["Si", 0.0, 0.8333, 0.1665], ["Si", 0.0, 0.3333, 0.1665], ["C", 1.0, 0.5, 0.1802], ["C", 0.1667, 0.8333, 0.1802], ["C", 0.0, 0.0, 0.1802], ["C", 0.1667, 0.3333, 0.1802], ["C", 0.3333, 0.6667, 0.1802], ["C", 0.3333, 0.1667, 0.1802], ["C", 0.5, 0.5, 0.1802], ["C", 0.6667, 0.8333, 0.1802], ["C", 0.5, 1.0, 0.1802], ["C", 0.6667, 0.3333, 0.1802], ["C", 0.8333, 0.6667, 0.1802], ["C", 0.8333, 0.1667, 0.1802], ["Si", 1.0, 0.5, 0.2219], ["Si", 0.1667, 0.8333, 0.2219], ["Si", 0.0, 0.0, 0.2219], ["Si", 0.1667, 0.3333, 0.2219], ["Si", 0.3333, 0.6667, 0.2219], ["Si", 0.3333, 0.1667, 0.2219], ["Si", 0.5, 0.5, 0.2219], ["Si", 0.6667, 0.8333, 0.2219], ["Si", 0.5, 1.0, 0.2219], ["Si", 0.6667, 0.3333, 0.2219], ["Si", 0.8333, 0.6667, 0.2219], ["Si", 0.8333, 0.1667, 0.2219], ["C", 0.1667, 0.6667, 0.2358], ["C", 0.3333, 0.0, 0.2358], ["C", 0.1667, 0.1667, 0.2358], ["C", 0.3333, 0.5, 0.2358], ["C", 0.5, 0.8333, 0.2358], ["C", 0.5, 0.3333, 0.2358], ["C", 0.6667, 0.6667, 0.2358], ["C", 0.8333, 0.0, 0.2358], ["C", 0.6667, 0.1667, 0.2358], ["C", 0.8333, 0.5, 0.2358], ["C", 0.0, 0.8333, 0.2358], ["C", 0.0, 0.3333, 0.2358], ["H", 0.1667, 0.6667, 0.2594], ["H", 0.3333, 0.0, 0.2594], ["H", 0.1667, 0.1667, 0.2594], ["H", 0.3333, 0.5, 0.2594], ["H", 0.5, 0.8333, 0.2594], ["H", 0.5, 0.3333, 0.2594], ["H", 0.6667, 0.6667, 0.2594], ["H", 0.8333, 0.0, 0.2594], ["H", 0.6667, 0.1667, 0.2594], ["H", 0.8333, 0.5, 0.2594], ["H", 0.0, 0.8333, 0.2594], ["H", 0.0, 0.3333, 0.2594], ["O", 0.1117, 0.38, 0.8737], ["Mg", 0.9549, 0.1129, 0.9367], ["Si", 0.1684, 0.8669, 0.6802], ["Si", 0.3676, 0.3367, 0.8301], ["Mg", 0.5602, 0.5924, 0.8763], ["O", 0.3261, 0.3316, 0.7953], ["O", 0.8372, 0.5191, 0.8045], ["O", 0.705, 0.9499, 0.8016], ["O", 0.9941, 0.3002, 0.6865], ["O", 0.9944, 0.4718, 0.6405], ["O", 0.8465, 0.2933, 0.8356], ["O", 0.3743, 0.0819, 0.8021], ["O", 0.2474, 0.2019, 0.8497], ["Mg", 0.8345, 0.5093, 0.6579], ["Mg", 0.4867, 0.3049, 0.7657], ["O", 0.1177, 0.8175, 0.748], ["Mg", 0.8578, 0.8508, 0.6634], ["O", 0.839, 0.9101, 0.9159], ["Mg", 0.3001, 0.9726, 0.7654], ["Si", 0.9932, 0.8341, 0.7317], ["O", 0.0046, 0.0623, 0.7965], ["Mg", 0.3849, 0.5678, 0.9365], ["O", 0.2167, 0.7566, 0.693], ["Si", 0.8714, 0.5847, 0.8872], ["O", 0.0535, 0.2542, 0.7464], ["O", 0.9276, 0.4133, 0.7317], ["O", 0.9069, 0.2695, 0.9122], ["Mg", 0.1605, 0.6758, 0.9429], ["O", 0.6285, 0.7958, 0.8529], ["O", 0.7592, 0.7355, 0.8073], ["Mg", 0.1735, 0.8609, 0.8784], ["Mg", 0.8784, 0.1321, 0.813], ["Mg", 0.3137, 0.3194, 0.6607], ["O", 0.8358, 0.6729, 0.9645], ["O", 0.1545, 0.2888, 0.9242], ["Si", 0.0032, 0.3266, 0.653], ["O", 0.5183, 0.0186, 0.6432], ["O", 0.5368, 0.1048, 0.8539], ["O", 0.3983, 0.4782, 0.8486], ["Mg", 0.899, 0.2294, 0.869], ["Mg", 0.0013, 0.1456, 0.7089], ["O", 0.0098, 0.0066, 0.9645], ["Mg", 0.172, 0.5907, 0.8681], ["O", 0.6331, 0.9769, 0.9112], ["O", 0.6702, 0.343, 0.9633], ["O", 0.9854, 0.5938, 0.8624], ["Mg", 0.2707, 0.3244, 0.8832], ["Si", 0.7658, 0.3616, 0.7175], ["Mg", 0.6925, 0.1652, 0.9335], ["O", 0.5504, 0.6988, 0.9122], ["O", 0.8544, 0.1864, 0.6384], ["O", 0.1898, 0.5312, 0.758], ["O", 0.4681, 0.0014, 0.9622], ["Si", 0.5124, 0.1669, 0.8229], ["O", 0.1526, 0.826, 0.9664], ["O", 0.7889, 0.4997, 0.6979], ["O", 0.6814, 0.8704, 0.7434], ["Mg", 0.387, 0.8348, 0.6665], ["Si", 0.0823, 0.3769, 0.9095], ["O", 0.316, 0.1537, 0.7443], ["O", 0.5452, 0.8634, 0.691], ["Mg", 0.8372, 0.5107, 0.9437], ["O", 0.1833, 0.5489, 0.9154], ["O", 0.6871, 0.2155, 0.6968], ["O", 0.3204, 0.6622, 0.9647], ["O", 0.4888, 0.6995, 0.7991], ["Mg", 0.2216, 0.712, 0.7359], ["O", 0.3866, 0.8647, 0.7553], ["Mg", 0.8432, 0.8776, 0.8713], ["Si", 0.6401, 0.7869, 0.8168], ["Mg", 0.3774, 0.527, 0.7749], ["Mg", 0.5572, 0.2851, 0.8814], ["O", 0.007, 0.0064, 0.6406], ["O", 0.7574, 0.4287, 0.9022], ["O", 0.6753, 0.3415, 0.6393], ["O", 0.6504, 0.6954, 0.6954], ["O", 0.4721, 0.4841, 0.9637], ["O", 0.5151, 0.3186, 0.8356], ["Mg", 0.7077, 0.0678, 0.6718], ["Mg", 0.5046, 0.3491, 0.9394], ["O", 0.1778, 0.85, 0.6441], ["Si", 0.0301, 0.387, 0.7539], ["O", 0.3004, 0.0276, 0.6916], ["O", 0.4651, 0.3976, 0.9003], ["O", 0.6476, 0.2381, 0.7991], ["O", 0.4804, 0.4938, 0.6408], ["Mg", 0.1468, 0.1627, 0.7663], ["O", 0.3069, 0.7912, 0.871], ["O", 0.843, 0.6778, 0.6404], ["O", 0.9103, 0.0703, 0.8539], ["O", 0.8367, 0.719, 0.7447], ["O", 0.536, 0.5072, 0.7572], ["O", 0.3586, 0.6771, 0.6414], ["O", 0.6853, 0.8422, 0.6397], ["O", 0.8261, 0.1534, 0.9635], ["Mg", 0.9981, 0.8423, 0.9415], ["O", 0.0239, 0.8732, 0.8549], ["O", 0.9974, 0.5073, 0.9643], ["O", 0.3546, 0.1839, 0.6401], ["O", 0.5104, 0.1711, 0.9194], ["O", 0.345, 0.16, 0.9627], ["O", 0.2387, 0.9558, 0.9183], ["O", 0.6714, 0.3688, 0.7453], ["Mg", 0.7336, 0.5796, 0.7752], ["Si", 0.6711, 0.8493, 0.7083], ["Mg", 0.847, 0.9081, 0.7705], ["Mg", 0.8958, 0.6857, 0.8328], ["Mg", 0.5465, 0.8714, 0.7713], ["Si", 0.6684, 0.8558, 0.9253], ["O", 0.0096, 0.9906, 0.7393], ["Mg", 0.5301, 0.6765, 0.6601], ["Si", 0.3744, 0.0517, 0.9393], ["O", 0.9297, 0.3318, 0.785], ["O", 0.6587, 0.8415, 0.9619], ["Si", 0.3173, 0.1756, 0.7081], ["O", 0.1538, 0.3406, 0.6384], ["O", 0.772, 0.6463, 0.8721], ["O", 0.4663, 0.3126, 0.6958], ["Mg", 0.0691, 0.05, 0.8351], ["Mg", 0.5248, 0.2044, 0.666], ["O", 0.1957, 0.2062, 0.6956], ["Mg", 0.6349, 0.5262, 0.7175], ["Mg", 0.5143, 0.9127, 0.8712], ["O", 0.8192, 0.9802, 0.6929], ["O", 0.9772, 0.6812, 0.915], ["Si", 0.8197, 0.3599, 0.8061], ["O", 0.0118, 0.8344, 0.6942]]}, "structure_after_r2scan": {"lattice_angstrom": [[9.228, 5.328, 0.0], [-9.228, 5.328, 0.0], [0.0, 0.0, 45.381]], "sites_fractional": [["Si", 0.0019, 0.498, 0.603], ["Si", 0.1679, 0.8375, 0.6062], ["Si", 0.0045, 0.0032, 0.6052], ["Si", 0.1683, 0.3348, 0.6012], ["Si", 0.3398, 0.6685, 0.605], ["Si", 0.3392, 0.1692, 0.6044], ["Si", 0.4991, 0.4976, 0.6045], ["Si", 0.6727, 0.8364, 0.6037], ["Si", 0.5053, 0.0031, 0.6057], ["Si", 0.6685, 0.3351, 0.6036], ["Si", 0.8364, 0.6703, 0.6042], ["Si", 0.8353, 0.1665, 0.6015], ["C", 0.1695, 0.6689, 0.5925], ["C", 0.3361, 0.9997, 0.5916], ["C", 0.1711, 0.1688, 0.5902], ["C", 0.3349, 0.5017, 0.5897], ["C", 0.504, 0.8365, 0.5907], ["C", 0.5031, 0.335, 0.5896], ["C", 0.6674, 0.6661, 0.5905], ["C", 0.8373, 0.0018, 0.5895], ["C", 0.6684, 0.1675, 0.5901], ["C", 0.8373, 0.5023, 0.5904], ["C", 0.0038, 0.8357, 0.5906], ["C", 0.0015, 0.334, 0.5885], ["Si", 0.1672, 0.6676, 0.5493], ["Si", 0.3336, 0.9996, 0.5493], ["Si", 0.1675, 0.1666, 0.5486], ["Si", 0.3341, 0.5006, 0.5483], ["Si", 0.5007, 0.8342, 0.549], ["Si", 0.5004, 0.3339, 0.5485], ["Si", 0.6665, 0.6661, 0.5488], ["Si", 0.8339, 0.9998, 0.5483], ["Si", 0.666, 0.166, 0.5485], ["Si", 0.8339, 0.5007, 0.5486], ["Si", 0.001, 0.8339, 0.549], ["Si", 0.0001, 0.3334, 0.5475], ["C", 0.1667, 0.5, 0.5346], ["C", 0.3333, 0.8333, 0.5346], ["C", 0.1667, 1.0, 0.5346], ["C", 0.3333, 0.3333, 0.5346], ["C", 0.5, 0.6667, 0.5346], ["C", 0.5, 0.1667, 0.5346], ["C", 0.6667, 0.5, 0.5346], ["C", 0.8333, 0.8333, 0.5346], ["C", 0.6667, 1.0, 0.5346], ["C", 0.8333, 0.3333, 0.5346], ["C", 0.0, 0.6667, 0.5346], ["C", 0.0, 0.1667, 0.5346], ["Si", 0.1667, 0.5, 0.4929], ["Si", 0.3333, 0.8333, 0.4929], ["Si", 0.1667, 1.0, 0.4929], ["Si", 0.3333, 0.3333, 0.4929], ["Si", 0.5, 0.6667, 0.4929], ["Si", 0.5, 0.1667, 0.4929], ["Si", 0.6667, 0.5, 0.4929], ["Si", 0.8333, 0.8333, 0.4929], ["Si", 0.6667, 1.0, 0.4929], ["Si", 0.8333, 0.3333, 0.4929], ["Si", 0.0, 0.6667, 0.4929], ["Si", 0.0, 0.1667, 0.4929], ["C", 0.1667, 0.6667, 0.479], ["C", 0.3333, 0.0, 0.479], ["C", 0.1667, 0.1667, 0.479], ["C", 0.3333, 0.5, 0.479], ["C", 0.5, 0.8333, 0.479], ["C", 0.5, 0.3333, 0.479], ["C", 0.6667, 0.6667, 0.479], ["C", 0.8333, 0.0, 0.479], ["C", 0.6667, 0.1667, 0.479], ["C", 0.8333, 0.5, 0.479], ["C", 0.0, 0.8333, 0.479], ["C", 0.0, 0.3333, 0.479], ["Si", 0.1667, 0.6667, 0.4374], ["Si", 0.3333, 0.0, 0.4374], ["Si", 0.1667, 0.1667, 0.4374], ["Si", 0.3333, 0.5, 0.4374], ["Si", 0.5, 0.8333, 0.4374], ["Si", 0.5, 0.3333, 0.4374], ["Si", 0.6667, 0.6667, 0.4374], ["Si", 0.8333, 0.0, 0.4374], ["Si", 0.6667, 0.1667, 0.4374], ["Si", 0.8333, 0.5, 0.4374], ["Si", 0.0, 0.8333, 0.4374], ["Si", 0.0, 0.3333, 0.4374], ["C", 1.0, 0.5, 0.4237], ["C", 0.1667, 0.8333, 0.4237], ["C", 0.0, 0.0, 0.4237], ["C", 0.1667, 0.3333, 0.4237], ["C", 0.3333, 0.6667, 0.4237], ["C", 0.3333, 0.1667, 0.4237], ["C", 0.5, 0.5, 0.4237], ["C", 0.6667, 0.8333, 0.4237], ["C", 0.5, 1.0, 0.4237], ["C", 0.6667, 0.3333, 0.4237], ["C", 0.8333, 0.6667, 0.4237], ["C", 0.8333, 0.1667, 0.4237], ["Si", 1.0, 0.5, 0.3819], ["Si", 0.1667, 0.8333, 0.3819], ["Si", 0.0, 0.0, 0.3819], ["Si", 0.1667, 0.3333, 0.3819], ["Si", 0.3333, 0.6667, 0.3819], ["Si", 0.3333, 0.1667, 0.3819], ["Si", 0.5, 0.5, 0.3819], ["Si", 0.6667, 0.8333, 0.3819], ["Si", 0.5, 1.0, 0.3819], ["Si", 0.6667, 0.3333, 0.3819], ["Si", 0.8333, 0.6667, 0.3819], ["Si", 0.8333, 0.1667, 0.3819], ["C", 0.1667, 0.6667, 0.368], ["C", 0.3333, 0.0, 0.368], ["C", 0.1667, 0.1667, 0.368], ["C", 0.3333, 0.5, 0.368], ["C", 0.5, 0.8333, 0.368], ["C", 0.5, 0.3333, 0.368], ["C", 0.6667, 0.6667, 0.368], ["C", 0.8333, 0.0, 0.368], ["C", 0.6667, 0.1667, 0.368], ["C", 0.8333, 0.5, 0.368], ["C", 0.0, 0.8333, 0.368], ["C", 0.0, 0.3333, 0.368], ["H", 0.1667, 0.6667, 0.3445], ["H", 0.3333, 0.0, 0.3445], ["H", 0.1667, 0.1667, 0.3445], ["H", 0.3333, 0.5, 0.3445], ["H", 0.5, 0.8333, 0.3445], ["H", 0.5, 0.3333, 0.3445], ["H", 0.6667, 0.6667, 0.3445], ["H", 0.8333, 0.0, 0.3445], ["H", 0.6667, 0.1667, 0.3445], ["H", 0.8333, 0.5, 0.3445], ["H", 0.0, 0.8333, 0.3445], ["H", 0.0, 0.3333, 0.3445], ["Si", 0.9979, 0.5012, 0.9999], ["Si", 0.1594, 0.8291, 0.0011], ["Si", 0.9967, 0.9967, 0.9997], ["Si", 0.1645, 0.3329, 0.0074], ["Si", 0.3289, 0.6674, 0.9999], ["Si", 0.3339, 0.1634, 0.9993], ["Si", 0.4948, 0.4961, 0.9989], ["Si", 0.6631, 0.8329, 0.9978], ["Si", 0.4903, 0.9966, 0.9987], ["Si", 0.6663, 0.3336, 0.9994], ["Si", 0.8296, 0.6662, 0.9996], ["Si", 0.8269, 0.1595, 0.9989], ["C", 0.1639, 0.6647, 0.0147], ["C", 0.3282, 0.9976, 0.0141], ["C", 0.1669, 0.1658, 0.013], ["C", 0.3315, 0.5006, 0.0141], ["C", 0.4977, 0.8339, 0.0126], ["C", 0.4977, 0.3314, 0.0131], ["C", 0.6609, 0.6651, 0.0125], ["C", 0.8303, 0.9969, 0.0134], ["C", 0.6617, 0.1635, 0.0125], ["C", 0.8309, 0.4991, 0.014], ["C", 0.9954, 0.8322, 0.0146], ["C", 0.9952, 0.3303, 0.0131], ["Si", 0.1661, 0.6667, 0.0556], ["Si", 0.333, 0.9998, 0.0554], ["Si", 0.1671, 0.1659, 0.056], ["Si", 0.3337, 0.5008, 0.0562], ["Si", 0.4999, 0.8342, 0.0547], ["Si", 0.5003, 0.333, 0.055], ["Si", 0.6659, 0.6666, 0.0546], ["Si", 0.8318, 0.9982, 0.055], ["Si", 0.6652, 0.1654, 0.0547], ["Si", 0.833, 0.5003, 0.0552], ["Si", 0.9985, 0.8326, 0.0555], ["Si", 0.9987, 0.3329, 0.056], ["C", 0.1667, 0.5, 0.0692], ["C", 0.3333, 0.8333, 0.0692], ["C", 0.1667, 1.0, 0.0692], ["C", 0.3333, 0.3333, 0.0692], ["C", 0.5, 0.6667, 0.0692], ["C", 0.5, 0.1667, 0.0692], ["C", 0.6667, 0.5, 0.0692], ["C", 0.8333, 0.8333, 0.0692], ["C", 0.6667, 1.0, 0.0692], ["C", 0.8333, 0.3333, 0.0692], ["C", 0.0, 0.6667, 0.0692], ["C", 0.0, 0.1667, 0.0692], ["Si", 0.1667, 0.5, 0.111], ["Si", 0.3333, 0.8333, 0.111], ["Si", 0.1667, 1.0, 0.111], ["Si", 0.3333, 0.3333, 0.111], ["Si", 0.5, 0.6667, 0.111], ["Si", 0.5, 0.1667, 0.111], ["Si", 0.6667, 0.5, 0.111], ["Si", 0.8333, 0.8333, 0.111], ["Si", 0.6667, 1.0, 0.111], ["Si", 0.8333, 0.3333, 0.111], ["Si", 0.0, 0.6667, 0.111], ["Si", 0.0, 0.1667, 0.111], ["C", 0.1667, 0.6667, 0.1249], ["C", 0.3333, 0.0, 0.1249], ["C", 0.1667, 0.1667, 0.1249], ["C", 0.3333, 0.5, 0.1249], ["C", 0.5, 0.8333, 0.1249], ["C", 0.5, 0.3333, 0.1249], ["C", 0.6667, 0.6667, 0.1249], ["C", 0.8333, 0.0, 0.1249], ["C", 0.6667, 0.1667, 0.1249], ["C", 0.8333, 0.5, 0.1249], ["C", 0.0, 0.8333, 0.1249], ["C", 0.0, 0.3333, 0.1249], ["Si", 0.1667, 0.6667, 0.1665], ["Si", 0.3333, 0.0, 0.1665], ["Si", 0.1667, 0.1667, 0.1665], ["Si", 0.3333, 0.5, 0.1665], ["Si", 0.5, 0.8333, 0.1665], ["Si", 0.5, 0.3333, 0.1665], ["Si", 0.6667, 0.6667, 0.1665], ["Si", 0.8333, 0.0, 0.1665], ["Si", 0.6667, 0.1667, 0.1665], ["Si", 0.8333, 0.5, 0.1665], ["Si", 0.0, 0.8333, 0.1665], ["Si", 0.0, 0.3333, 0.1665], ["C", 1.0, 0.5, 0.1802], ["C", 0.1667, 0.8333, 0.1802], ["C", 0.0, 0.0, 0.1802], ["C", 0.1667, 0.3333, 0.1802], ["C", 0.3333, 0.6667, 0.1802], ["C", 0.3333, 0.1667, 0.1802], ["C", 0.5, 0.5, 0.1802], ["C", 0.6667, 0.8333, 0.1802], ["C", 0.5, 1.0, 0.1802], ["C", 0.6667, 0.3333, 0.1802], ["C", 0.8333, 0.6667, 0.1802], ["C", 0.8333, 0.1667, 0.1802], ["Si", 1.0, 0.5, 0.2219], ["Si", 0.1667, 0.8333, 0.2219], ["Si", 0.0, 0.0, 0.2219], ["Si", 0.1667, 0.3333, 0.2219], ["Si", 0.3333, 0.6667, 0.2219], ["Si", 0.3333, 0.1667, 0.2219], ["Si", 0.5, 0.5, 0.2219], ["Si", 0.6667, 0.8333, 0.2219], ["Si", 0.5, 1.0, 0.2219], ["Si", 0.6667, 0.3333, 0.2219], ["Si", 0.8333, 0.6667, 0.2219], ["Si", 0.8333, 0.1667, 0.2219], ["C", 0.1667, 0.6667, 0.2358], ["C", 0.3333, 0.0, 0.2358], ["C", 0.1667, 0.1667, 0.2358], ["C", 0.3333, 0.5, 0.2358], ["C", 0.5, 0.8333, 0.2358], ["C", 0.5, 0.3333, 0.2358], ["C", 0.6667, 0.6667, 0.2358], ["C", 0.8333, 0.0, 0.2358], ["C", 0.6667, 0.1667, 0.2358], ["C", 0.8333, 0.5, 0.2358], ["C", 0.0, 0.8333, 0.2358], ["C", 0.0, 0.3333, 0.2358], ["H", 0.1667, 0.6667, 0.2594], ["H", 0.3333, 0.0, 0.2594], ["H", 0.1667, 0.1667, 0.2594], ["H", 0.3333, 0.5, 0.2594], ["H", 0.5, 0.8333, 0.2594], ["H", 0.5, 0.3333, 0.2594], ["H", 0.6667, 0.6667, 0.2594], ["H", 0.8333, 0.0, 0.2594], ["H", 0.6667, 0.1667, 0.2594], ["H", 0.8333, 0.5, 0.2594], ["H", 0.0, 0.8333, 0.2594], ["H", 0.0, 0.3333, 0.2594], ["O", 0.1169, 0.3712, 0.874], ["Mg", 0.9536, 0.1084, 0.937], ["Si", 0.1635, 0.856, 0.6797], ["Si", 0.3678, 0.3279, 0.8297], ["Mg", 0.5609, 0.5843, 0.8762], ["O", 0.3189, 0.3206, 0.7954], ["O", 0.8415, 0.5093, 0.8044], ["O", 0.705, 0.9373, 0.8016], ["O", 0.9939, 0.2948, 0.6865], ["O", 0.9913, 0.4669, 0.6404], ["O", 0.8574, 0.2872, 0.8365], ["O", 0.3855, 0.0869, 0.7989], ["O", 0.2522, 0.1909, 0.8497], ["Mg", 0.8315, 0.5044, 0.6584], ["Mg", 0.4781, 0.2891, 0.766], ["O", 0.1201, 0.8105, 0.7465], ["Mg", 0.8568, 0.8448, 0.6627], ["O", 0.8389, 0.9027, 0.9157], ["Mg", 0.3045, 0.9655, 0.7633], ["Si", 0.9907, 0.8225, 0.7313], ["O", 0.0029, 0.045, 0.7962], ["Mg", 0.3847, 0.5642, 0.9368], ["O", 0.2134, 0.7464, 0.6921], ["Si", 0.8731, 0.5756, 0.8873], ["O", 0.0528, 0.2439, 0.7459], ["O", 0.9207, 0.3969, 0.732], ["O", 0.9105, 0.2616, 0.912], ["Mg", 0.1601, 0.6707, 0.9428], ["O", 0.6287, 0.7852, 0.8529], ["O", 0.7548, 0.7198, 0.8073], ["Mg", 0.176, 0.8546, 0.8785], ["Mg", 0.8799, 0.1185, 0.813], ["Mg", 0.3124, 0.3143, 0.6603], ["O", 0.8343, 0.6683, 0.9641], ["O", 0.1576, 0.2827, 0.9248], ["Si", 0.0011, 0.3224, 0.6531], ["O", 0.5172, 0.0129, 0.6427], ["O", 0.5317, 0.0972, 0.8534], ["O", 0.3986, 0.4692, 0.8483], ["Mg", 0.9054, 0.218, 0.8692], ["Mg", 0.9985, 0.1365, 0.7083], ["O", 0.0086, 0.0023, 0.9643], ["Mg", 0.1724, 0.5816, 0.8678], ["O", 0.6348, 0.9714, 0.9109], ["O", 0.6702, 0.3404, 0.9632], ["O", 0.9847, 0.5811, 0.8625], ["Mg", 0.2731, 0.3147, 0.8831], ["Si", 0.7584, 0.3439, 0.7178], ["Mg", 0.6943, 0.162, 0.9331], ["O", 0.5513, 0.6922, 0.9123], ["O", 0.8533, 0.1823, 0.6383], ["O", 0.1889, 0.5218, 0.7567], ["O", 0.4675, 0.9968, 0.9621], ["Si", 0.5174, 0.1631, 0.822], ["O", 0.1514, 0.8222, 0.9658], ["O", 0.7809, 0.4819, 0.6982], ["O", 0.6787, 0.8572, 0.7433], ["Mg", 0.3855, 0.8299, 0.6662], ["Si", 0.0859, 0.37, 0.9097], ["O", 0.31, 0.1432, 0.7434], ["O", 0.5407, 0.8486, 0.6906], ["Mg", 0.8384, 0.5068, 0.9438], ["O", 0.1836, 0.5423, 0.9154], ["O", 0.6817, 0.1994, 0.6965], ["O", 0.3212, 0.6604, 0.9645], ["O", 0.4871, 0.6887, 0.799], ["Mg", 0.2227, 0.7031, 0.735], ["O", 0.3887, 0.8549, 0.7539], ["Mg", 0.8448, 0.8663, 0.8711], ["Si", 0.6384, 0.7742, 0.8169], ["Mg", 0.3752, 0.5161, 0.7748], ["Mg", 0.5579, 0.2775, 0.881], ["O", 0.0048, 0.0018, 0.6402], ["O", 0.759, 0.4206, 0.9026], ["O", 0.6741, 0.3386, 0.6391], ["O", 0.6481, 0.6837, 0.6952], ["O", 0.4709, 0.4795, 0.9634], ["O", 0.5192, 0.3152, 0.8337], ["Mg", 0.703, 0.0531, 0.6705], ["Mg", 0.5069, 0.3459, 0.9392], ["O", 0.1744, 0.8437, 0.6436], ["Si", 0.0291, 0.3764, 0.7536], ["O", 0.2946, 0.017, 0.6911], ["O", 0.4671, 0.3897, 0.8997], ["O", 0.6586, 0.2272, 0.8001], ["O", 0.4784, 0.4897, 0.6404], ["Mg", 0.1407, 0.148, 0.7658], ["O", 0.3066, 0.7825, 0.8707], ["O", 0.8417, 0.6725, 0.6402], ["O", 0.9142, 0.0588, 0.8537], ["O", 0.8369, 0.7054, 0.745], ["O", 0.5315, 0.4924, 0.7571], ["O", 0.3582, 0.6744, 0.6407], ["O", 0.6838, 0.8393, 0.6395], ["O", 0.8257, 0.1516, 0.9635], ["Mg", 0.9951, 0.8368, 0.9414], ["O", 0.0255, 0.861, 0.8544], ["O", 0.9978, 0.5036, 0.9643], ["O", 0.354, 0.18, 0.6397], ["O", 0.5113, 0.1656, 0.9192], ["O", 0.3456, 0.1568, 0.9623], ["O", 0.2414, 0.9535, 0.9178], ["O", 0.6621, 0.3485, 0.7455], ["Mg", 0.7307, 0.5619, 0.7747], ["Si", 0.6682, 0.8372, 0.7083], ["Mg", 0.8435, 0.891, 0.7704], ["Mg", 0.8936, 0.6732, 0.8326], ["Mg", 0.5458, 0.8619, 0.7714], ["Si", 0.6688, 0.8498, 0.9252], ["O", 0.0045, 0.9781, 0.7384], ["Mg", 0.5281, 0.6721, 0.6599], ["Si", 0.3754, 0.0481, 0.9393], ["O", 0.9368, 0.3246, 0.7854], ["O", 0.6591, 0.8391, 0.9617], ["Si", 0.3128, 0.1658, 0.7074], ["O", 0.1512, 0.3369, 0.6382], ["O", 0.7728, 0.636, 0.8719], ["O", 0.4632, 0.3026, 0.6954], ["Mg", 0.0722, 0.0386, 0.8348], ["Mg", 0.5252, 0.1983, 0.6654], ["O", 0.1928, 0.1983, 0.6947], ["Mg", 0.6252, 0.5081, 0.717], ["Mg", 0.5136, 0.905, 0.8712], ["O", 0.8152, 0.9695, 0.6927], ["O", 0.9791, 0.6758, 0.9147], ["Si", 0.8281, 0.3518, 0.807], ["O", 0.0062, 0.8206, 0.6937]]}, "definitions": "The barrier for holes is the channel's valence edge less the insulator's, and that for electrons is the insulator's conduction edge less the channel's. By our own rule, the glass's valence edge passes over one filled level for every 20 anions, which in oxides usually puts it 0.2 to 0.7 eV under the highest, and with nitrogen can put it further. Its conduction edge passes over up to as many empty levels that are spread over fewer than ten atoms.", "run_times": ["r²SCAN and HSE06 on the channel's crystal (8 atoms): 8 s on 16 vCPUs (Intel Xeon).", "melt, quench and vibrations of the glass with PET-MAD, 6 runs (124 atoms): 2,793 to 3,827 s each on 4 vCPUs (AMD EPYC).", "r²SCAN relaxation of the glass in the DFT code, 6 runs (124 atoms): 147 to 289 s each on 16 vCPUs (AMD EPYC, Intel Xeon).", "levels of the glass in the DFT code, once with HSE06 and twice with dielectric-dependent PBE0, 6 runs (124 atoms): 283 to 440 s each on 16 vCPUs (AMD EPYC, Intel Xeon).", "melt and quench of the insulator on the channel with PET-MAD, 10 runs (295 atoms): 744 to 2,264 s each on 16 vCPUs (AMD EPYC, Intel Xeon).", "r²SCAN relaxation of the stack in the DFT code, 10 runs (391 atoms): 143 to 557 s each on 16 vCPUs (AMD EPYC, Intel Xeon)."]}